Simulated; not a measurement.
{"formula": "TlCrP2Se7", "space_group": "C2", "property": "orbital make-up of the electronic states", "method": {"name": "r²SCAN+rVV10, with Löwdin's projections of the states", "program": "our DFT code", "known_error": "In our tests on 61 crystals, our DFT code and VASP agreed within 0.05 eV on a centre and 1 point on a share nine times in ten, but another choice of orbitals often changes a share by 10 to 60% of itself, and typically moves a centre by 0.1 eV, or by 0.3 for an early metal's d and 0.7 for a metal's p."}, "notes": ["Our DFT code projects the states on free atoms' orbitals, made orthogonal by Löwdin's method, and our own script averages over energy, so counts and shares are approximate.", "A shell's centre is the mean energy of the middle 80% of its filled states, over all its element's atoms, and its marks are the means around their 10% and 90% points. Its count includes its share of the bonds, so a formally empty shell has one too.", "Energies are from the valence-band top, and states are counted down to −17 eV. A shell may have gaps between its marks, so its centre is a mean and needn't be a level. Weight in a distant band can pull a mark far out, and the centre too.", "The shares of the highest filled and the lowest empty state are means over any states that are degenerate with them. Those within 0.3 eV can differ, since a flatter band nearby can outweigh that state.", "The rest of the states lies in shells that aren't named, such as most elements' outer s, or in no orbital, as between the atoms. Most metals' empty p shells aren't projected on, so their neighbours' counts and shares take in part of that weight.", "These states are calculated without spin–orbit coupling, which would split Se 4p and Tl 6p.", "The remaining notes are on the crystal's structure and ground state.", "Without a U, the gap in r²SCAN+rVV10 of a compound with moments on an open d shell can be several times too narrow.", "r²SCAN+rVV10 can choose the wrong magnetic order, or give one to a crystal that really has none."], "structure": {"cell": {"a": 9.03, "b": 10.08, "c": 6.469, "beta": 97.59}, "sites": [["Tl", "2a", 0, 0, 0], ["Cr", "2b", 0, 0.6034, 0.5], ["P", "4c", 0.2022, 0.2559, 0.5796], ["Se", "2b", 0, 0.1178, 0.5], ["Se", "4c", 0.1463, 0.4348, 0.7409], ["Se", "4c", 0.1573, 0.6259, 0.2065], ["Se", "4c", 0.1779, 0.7741, 0.6914]], "relaxed_in": "r²SCAN+rVV10", "starting_structure": "a calculated one from the Open Quantum Materials Database"}, "values": {"filled_shells": {"Tl 6s": {"electrons_per_atom": 2.0, "centre_eV": -4.6, "lower_mark_eV": -5.7, "upper_mark_eV": -1.7}, "Tl 6p": {"electrons_per_atom": 0.8, "centre_eV": null, "lower_mark_eV": null, "upper_mark_eV": -0.8}, "Cr 3d": {"electrons_per_atom": 4.7, "centre_eV": -1.82, "lower_mark_eV": -4.2, "upper_mark_eV": -0.5}, "P 3p": {"electrons_per_atom": 3.0, "centre_eV": null, "lower_mark_eV": null, "upper_mark_eV": -3.4}, "Se 4p": {"electrons_per_atom": 4.4, "centre_eV": -2.48, "lower_mark_eV": -6.1, "upper_mark_eV": -0.5}}, "shares_within_0.3_eV_of_the_valence_band_top_percent": {"Se 4p": 82, "Cr 3d": 12, "Tl 6p": 1, "Tl 6s": 1, "P 3p": 1, "the rest": 3}, "shares_within_0.3_eV_of_the_conduction_band_bottom_percent": {"Se 4p": 41, "Cr 3d": 31, "Tl 6p": 6, "P 3p": 5, "the rest": 18}, "shares_of_the_highest_filled_state_percent": {"Se 4p": 80, "Cr 3d": 15, "P 3p": 1, "Tl 6s": 1, "the rest": 2}, "shares_of_the_lowest_empty_state_percent": {"Se 4p": 44, "Cr 3d": 11, "Tl 6p": 11, "P 3p": 3, "the rest": 31}}, "ground_state": {"method": "r²SCAN+rVV10", "program": "our DFT code", "energy_above_hull_meV_per_atom": 11, "magnetic_order": "antiferromagnetic"}, "notes_on_the_results": {"notes": ["Part of Tl 6p lies far down, among the s bands, which pull its lower mark down to −13.9 eV, and can pull its centre too, which comes out at −3.98 eV, so neither is given as a value.", "Part of P 3p lies far down, among the s bands, which pull its lower mark down to −13.2 eV, and can pull its centre too, which comes out at −6.68 eV, so neither is given as a value."]}, "run_times": {"this_property": ["Our DFT code, r²SCAN+rVV10 single point with density of states (22 atoms, 36 k-points, 378-point k-mesh for the density of states, spin-polarised): 8.7 min on 16 vCPUs (Intel Xeon)."]}}